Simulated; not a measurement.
{"formula": "Ca2Co3O8", "space_group": "P-1", "property": "surface energy and band edges", "of": {"face": "(0 1 -1)", "termination": "O, with O at 0.31 Å and CaCo at 0.60 Å beneath it as cut"}, "method": {"name": "r²SCAN+U (U = 2.3 eV on Co) on a slab", "program": "dft", "known_error": "Magnets with a gap are untested, and on ten faces of other crystals ionisation energies were on average 0.8 eV too low in r²SCAN and 0.4 eV off in HSE06, and up to 1.7 and 1.1 too low. No slab in those tests had a U."}, "notes": ["The slab was started in the crystal's magnetic order, and no other was tried at the face.", "The band edges are the crystal's own, and leave out the face's states in the gap.", "The moments are sizes, for each element's outermost atoms, however deep those lie. Each is within a sphere whose radius is about 0.4 of its atom's shortest bond, so a change in that bond at the face changes the value by that alone.", "The cut breaks 6.9 Ca–O (2.26 Å) and 6.9 Co–O (1.89 Å) bonds per nm², for the two new faces together.", "In the slab's middle, the orbitals that have a U started from the crystal's own filling. Near its faces they went on from a thinner slab's, which had started from that too. The free atoms were slightly shaken. The outer ions' other fillings weren't searched, and one may lie lower.", "The slab is bare and stoichiometric. A learned potential (PET-OMat) chose its cut and starting positions, from which r²SCAN+U relaxed it, with its middle held. A reconstruction may have been missed.", "The remaining notes are on the crystal's structure and ground state.", "In our tests on oxides, the gap in r²SCAN with a U missed measured ones by 0.5 eV on average, and was about as often too wide as too narrow.", "r²SCAN+U can choose the wrong magnetic order, or give one to a crystal that really has none.", "With a U, an order of the d orbitals can distort a crystal far more than it really does."], "caution": "The crystal's structure or ground state is in some doubt; see the notes after the results.", "structure": {"cell": {"a": 4.899, "b": 5.729, "c": 6.114, "alpha": 116.89, "beta": 107.35, "gamma": 90.07}, "sites": [["Ca", "2i", 0.1725, 0.7216, 0.4505], ["Co", "1a", 0, 0, 0], ["Co", "2i", 0.4951, 0.2559, 0.0006], ["O", "2i", 0.1059, 0.6824, 0.8093], ["O", "2i", 0.1153, 0.1237, 0.8021], ["O", "2i", 0.4036, 0.0887, 0.1924], ["O", "2i", 0.4644, 0.5895, 0.2052]], "relaxed_in": "r²SCAN+U (U = 2.3 eV on Co)", "starting_structure": "a calculated one from the Materials Project", "slab": {"atoms": 65, "thickness_A": 24.8, "surface_cell": {"a": 4.9, "b": 6.21, "gamma": 107.1}}}, "values": {"surface_energy_J_per_m2": 1.06, "ionisation_energy_eV": 5.68, "electron_affinity_eV": 4.15, "gap_at_face_eV": 1.25, "empty_surface_states_below_conduction_bottom_eV": 0.28, "tensile_surface_stress_averaged_over_directions_N_per_m": 1.3, "outer_atoms_move_out_from_slab_middle_A": {"O": -0.1}, "moment_within_spheres_of_topmost_atoms_μB": {"Co": 0.88}, "their_moment_within_spheres_in_the_crystal_μB": {"Co": 0.84}}, "ground_state": {"method": "r²SCAN+U", "program": "dft", "energy_above_hull_meV_per_atom": 40, "magnetic_order": "ferrimagnetic", "kind_of_order_is_decided_in_this_method": false}, "notes_on_the_results": {"notes": ["A calculation of the band edges in HSE06 failed.", "The remaining notes are on the crystal's structure and ground state.", "The crystal's relaxation began in space group C2/m with 13 atoms in the primitive cell, and didn't keep that symmetry.", "Learned potentials relaxed some other structures of this formula and put them higher, and DFT didn't calculate them, so one may still be lower.", "The magnetic order is undecided, since the lowest states are too close to rank with confidence."]}, "run_times": {"this_property": ["The learned potential PET-OMat, first guess at the structure, which DFT may not use (13 atoms): 11 s on 4 vCPUs (AMD EPYC).", "The learned potential PET-OMat, screening and relaxations of candidate slabs, 4 runs: from 1.8 min (at most 96 atoms, 1 face) to 8.1 min (at most 96 atoms, 17 faces) on 16 vCPUs (AMD EPYC), summing to 14 min.", "r²SCAN+U relaxation in a fixed cell, 9 runs (spin-polarised): from 23 s (13 atoms, 100 k-points, 7 steps) to 3.8 min (52 atoms, 12 k-points, cell with vacuum, 6 steps) on 16 vCPUs (AMD EPYC), summing to 14 min.", "r²SCAN+U single point, 12 runs (spin-polarised): from 13 s (13 atoms, 100 k-points) to 1.7 min (52 atoms, 20 k-points, cell with vacuum) on 16 vCPUs (AMD EPYC), summing to 8.9 min.", "r²SCAN+U single point with band energies, 3 runs (20 k-points, spin-polarised, cell with vacuum): from 2.5 min (52 atoms, bands at 29 k-points) to 4.0 min (65 atoms, bands at 29 k-points) on 16 vCPUs (AMD EPYC), summing to 9.2 min.", "r²SCAN+U single point with band energies (13 atoms, 60 k-points, bands at 1 k-point, spin-polarised): 23 s on 4 vCPUs (AMD EPYC).", "HSE06 single point with band energies (13 atoms, 60 k-points, bands at 4 k-points, spin-polarised): 73 s on 16 vCPUs (AMD EPYC).", "HSE06 single point, with its SCF unconverged, 4 runs (39 atoms, 6 k-points, spin-polarised, cell with vacuum): 2.7 to 13 min each on 16 vCPUs (AMD EPYC), summing to 29 min.", "HSE06 single point (39 atoms, 9 k-points, spin-polarised, cell with vacuum): 37 min on 16 vCPUs (AMD EPYC).", "Together these used 30 vCPU-hours.", "These runs were for 3 cuts of its faces together."]}}